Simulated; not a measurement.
{"formula": "HoCuS2", "space_group": "Pnma", "property": "point defect", "of": {"defect": "interstitial H"}, "method": {"name": "DD-RSH-CAM supercell at one k-point, with the atoms held where r²SCAN left them after a search in PBEsol, and corrected for its size", "program": "VASP 6.6.1, with our DFT code for the band gap and the permittivities, and pydefect 0.10.1 for the correction", "known_error": "Hydrogen's levels were 0.13 eV from measured ones on average in eight semiconductors."}, "notes": ["Charges from +1 to −3 were calculated, in a supercell of 64 atoms whose images lie 10.0 Å apart. There, at one mean-value k-point, away from Γ, VASP relaxed 19 defect structures with PBEsol, and then, with r²SCAN, the best at each charge that the defect held. A relaxation stops, often at its first step in the second functional, once it is predicted to gain under 4 meV more in the first or 8 meV in the second, and that gain is counted. One that runs out of steps may have up to 50 meV left. The size correction (after Kumagai and Oba) uses a static permittivity of 13.4 to 16.3 by axis.", "Only its likeliest places were calculated, so a lower one may have been missed. Only the nearest neighbours are listed, so longer bonds may be left out.", "The remaining notes are on the crystal's structure and ground state.", "Ho is calculated as trivalent, with its 4f electrons held in the core, so their moment and levels are left out. Its PAW file is pslibrary's, regenerated with an added f projector that was set by agreement with VASP.", "r²SCAN puts Cu's and Ag's filled d levels too high, so such a compound's gap is typically 0.6 to 1.1 eV too narrow, and can close."], "structure": {"cell": {"a": 13.345, "b": 3.925, "c": 6.225}, "sites": [["Ho", "4c", 0.1342, 0.25, 0.0009], ["Cu", "4c", 0.4562, 0.25, 0.1225], ["S", "4c", 0.2965, 0.25, 0.258], ["S", "4c", 0.4606, 0.25, 0.7452]], "relaxed_in": "r²SCAN", "starting_structure": "a measured one from the Crystallography Open Database"}, "values": {"host_band_gap_eV": 3.04, "stable_charges": [1, -1], "transition_levels": [{"charges": "+1/-1", "above_valence_band_eV": 1.94, "below_conduction_band_eV": 1.09}]}, "ground_state": {"method": "r²SCAN", "program": "our DFT code", "energy_above_hull_meV_per_atom": 0, "magnetic_order_without_4f_moments": "none"}, "notes_on_the_results": {"notes": ["VASP then ran DD-RSH-CAM on five of the defect's structures and on the perfect cell, with the atoms held. Those are the states that were stable in r²SCAN or might become so, and the hybrid hasn't tested any other charge. The valence-band top is the perfect cell's highest level, moved by r²SCAN's step from its k-point to the true top, and the gap of 3.0 eV is DD-RSH-CAM's by our DFT code. The 4f electrons of Ho are held in the core, so any band edge, level or trapping that they would bring is left out. DD-RSH-CAM's share of exact exchange falls from 100% at short range to 14% at long range, which is the inverse of the crystal's electronic permittivity, and is half way between at 0.4 Å. In our tests DD-RSH-CAM gives Cu₂O its measured gap, but makes those of CuCl, CuBr and CuI 0.5 to 0.8 eV too wide.", "As the Fermi level rises through the gap, the defect's charge goes from +1 to −1. (+1/−1) lies 1.94 eV above the valence-band top and 1.09 eV below the conduction-band bottom. It takes more than one electron at once (negative U), and there the charge 0 lies 0.57 eV higher.", "Counting from the valence-band top, the study from r²SCAN's energies, in HSE06's gap of 2.6 eV, has (+1/−1) at 1.60 eV. That puts (+1/−1) 1.03 eV below HSE06's conduction-band bottom.", "At a charge of +1, it has 1 S at 1.38 Å, and one Cu atom has moved 0.8 Å away from it. At a charge of −1, it has 1 Cu at 1.89 Å and 3 Ho at 2.14 to 2.21 Å."]}, "run_times": {"this_property": ["Our DFT code, r²SCAN DFPT permittivity and Born charges with their ground state (16 atoms, 48 k-points, 384-point k-mesh for the field's response in a reduced basis): 3.8 min on 16 vCPUs (AMD EPYC).", "Our DFT code, RPA@r²SCAN dielectric matrix at one q-point with its ground state (16 atoms, 4 k-points, 1,360 empty bands, 150 eV screening cutoff): 52 s on 16 vCPUs (AMD EPYC).", "Our DFT code, DD-RSH-CAM single point (16 atoms, 30 k-points): 90 s on 16 vCPUs (AMD EPYC).", "Our DFT code, DD-RSH-CAM's screened stand-in single point with band energies (16 atoms, 30 k-points, bands at 4 k-points): 2.4 min on 16 vCPUs (AMD EPYC).", "Our DFT code, r²SCAN single point (16 atoms, 30 k-points): 13 s on 4 vCPUs (AMD EPYC).", "Our DFT code, HSE06 single point with band energies (16 atoms, 30 k-points, bands at 4 k-points): 3.0 min on 16 vCPUs (AMD EPYC).", "Our DFT code, r²SCAN single point with band energies (16 atoms, 64 k-points, bands at 4 k-points): 20 s on 4 vCPUs (AMD EPYC).", "Our DFT code, r²SCAN DFPT Γ-point phonons, permittivity and Born charges with their ground state (16 atoms, 48 k-points, 384-point k-mesh for the field's response in a reduced basis): 8.2 min on 16 vCPUs (AMD EPYC).", "pydefect, finite-size charge corrections, 28 runs: 2 to 3 s each on 4 vCPUs, summing to 65 s.", "Its runs, timed or not, include those on the perfect crystal, and the semilocal search for the defect's structures."]}}